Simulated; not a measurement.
{"title": "Ca dissolved in HfN", "series": ["Ca in conducting nitrides, on a metal's site", "Guests in HfN, on the Hf site"], "method": "Plane-wave PAW DFT in our DFT code, in a neutral periodic cell of the ideal crystal, of fixed size, at 0 K, with no zero-point energy or spin–orbit coupling. The learned potential PET-OMat-S 1.0 proposed starting structures, and gives none of the values. r²SCAN relaxed them with quicker settings: a 2×2×2 k-mesh, a smearing of 0.2 eV, coarser grids, larger cores for a host's late metals, and plane waves that fade out around 390 eV. r²SCAN's energies are single points at those structures, on a 6×6×6 mesh (interpolated from a coarser one) with that cutoff at 510 eV and a search for lower electronic and magnetic states, and are extrapolated from a smearing of 0.1 eV to none. PBEsol, RPBE and optB86b-vdW gave single points on the coarse mesh, with spin only where r²SCAN has moments and with those structures stretched to each one's own lattice, and take r²SCAN's correction for the mesh.", "definitions": "A solution energy is that of putting one guest atom in the crystal, and is positive where that costs energy. The guest comes from face-centred cubic Ca. A removed host atom goes to a reservoir at either of two limits. Each is where the host meets that pure element (hexagonal close-packed Hf; N₂ gas) or, if that comes first, where the other element's vacancies cost nothing. Each method has its own limits, which are named as in r²SCAN. These are outer bounds, which ignore antisites, the host's other compounds and any that the guest would form. A relaxation volume is by how much the defect would swell a free crystal, from the cell's pressure. The strain energy is roughly what that swelling would take off the solution energy, and hasn't been taken off. A route's highest saddle includes the making of any vacancy, and so is its activation energy in equilibrium, along its easiest direction. Routes and sites that aren't listed aren't compared, and may be lower.", "known_errors": "These solution energies haven't been checked against measurements. In compounds, activation energies were on average 51% off the measured ones, and 9 of 10 were too high. That misses our mark for the values. In tests, a final mesh 1.6 times as dense moved 9 solution energies by 0.03 eV on average (0.9% of their size, and 0.06 eV at most). Cells of twice the size moved 15 solution energies by 0.05 eV on average (1.4% of their size, and 0.19 eV at most). VASP in our DFT code's place moved 9 solution energies by 0.01 eV on average (0.3% of their size, and 0.03 eV at most).", "host": {"name": "HfN", "structure": "rock salt", "space_group": "Fm-3m (225)", "r²SCAN lattice constants, Å": [4.526, 4.526, 4.526], "r²SCAN bulk modulus, GPa": 282, "supercell": "128 sites, at least 12.8 Å from their images", "formation energy, eV per atom": {"r²SCAN": -1.88, "PBEsol": -1.88, "RPBE": -1.46, "optB86b-vdW": -1.88}, "r²SCAN mean Bader charges, e": {"Hf": 2.02, "N": -2.02}, "r²SCAN chemical potentials, in eV from the pure elements'": {"Hf-rich (where N vacancies cost nothing)": {"Hf": -0.43, "N": -3.33}, "N-rich (where Hf vacancies cost nothing)": {"Hf": -1.31, "N": -2.44}}}, "sites": {"on the Hf site": {"solution energy, eV": {"against pure Hf": {"r²SCAN": 0.27, "PBEsol": 0.63, "RPBE": 0.45, "optB86b-vdW": 0.38}, "Hf-rich (where N vacancies cost nothing)": {"r²SCAN": -0.16, "PBEsol": 0.28, "RPBE": 0.08, "optB86b-vdW": 0.06}, "N-rich (where Hf vacancies cost nothing)": {"r²SCAN": -1.04, "PBEsol": -1.61, "RPBE": -0.69, "optB86b-vdW": -1.6}}, "agreement": "r²SCAN, PBEsol, RPBE and optB86b-vdW put its value against pure Hf from 0.27 to 0.63 eV, a spread of 133% of r²SCAN's value.", "in r²SCAN": {"guest's nearest atoms' distances, Å": {"N": [2.34, 2.34, 2.34, 2.34, 2.34, 2.34]}, "guest's Bader charge, e": 1.32, "guest's Bader volume, Å³": 10.0, "guest's moment, μB": 0.0, "relaxation volume, Å³": 3.4, "those distances in the perfect crystal, Å": {"N": [2.26, 2.26, 2.26, 2.26, 2.26, 2.26]}, "guest's distance from the site, Å": 0.0, "largest move of a host atom, Å": 0.08, "strain energy of the fixed cell, eV": 0.01, "atoms around the guest (x y z from it, Å)": "N 0.00 0.00 2.34; N 2.34 0.00 0.00; N -2.34 0.00 0.00; N 0.00 -2.34 0.00; N 0.00 0.00 -2.34; N 0.00 2.34 0.00; Hf 2.26 0.00 -2.26; Hf -2.26 0.00 2.26; Hf -2.26 2.26 0.00; Hf 0.00 2.26 -2.26; Hf 0.00 -2.26 2.26; Hf 2.26 -2.26 0.00; Hf 2.26 2.26 0.00; Hf -2.26 0.00 -2.26; Hf -2.26 -2.26 0.00; Hf 2.26 0.00 2.26; Hf 0.00 -2.26 -2.26; Hf 0.00 2.26 2.26"}}}, "compared": {"Hf-rich (where N vacancies cost nothing)": {"each route's highest saddle over the guest on its lowest site, eV": {"by Hf vacancies": {"r²SCAN": 5.62, "PBEsol": 6.78, "RPBE": 5.14, "optB86b-vdW": 6.42}}}, "N-rich (where Hf vacancies cost nothing)": {"each route's highest saddle over the guest on its lowest site, or in a pair with a vacancy where that lies lower, eV": {"by Hf vacancies": {"r²SCAN": 4.75, "PBEsol": 4.92, "RPBE": 4.41, "optB86b-vdW": 4.79}}, "such a pair's depth under the lowest site, with its vacancy paid for and with no clusters, eV": {"on Hf sites": {"r²SCAN": 0.02, "PBEsol": 0.03, "RPBE": 0.03, "optB86b-vdW": 0.03}}}}, "run_times": ["r²SCAN relaxation of the perfect supercell, in our DFT code (128 atoms): 129 s on 16 vCPUs (AMD EPYC).", "r²SCAN single points at the full cutoff, on the fine mesh with a search for lower electronic states, and on the coarse mesh, in our DFT code, 2 runs (128 atoms): 48 to 49 s each on one H100.", "single points in PBEsol, RPBE, optB86b-vdW, in our DFT code (128 atoms): 206 s on 8 vCPUs (AMD EPYC).", "relaxations of a reference crystal or molecule in each functional, in our DFT code, 8 runs (2 to 4 atoms): 7 to 22 s each on 8 vCPUs (AMD EPYC).", "a search for single sites' forms with the learned potential PET-OMat-S 1.0, which only proposes structures (128 atoms): 56 s on 4 vCPUs (AMD EPYC).", "r²SCAN relaxations of one site, in our DFT code (128 atoms): 181 s on 8 vCPUs (Intel Xeon 6975P-C).", "single points in PBEsol, RPBE, optB86b-vdW, in our DFT code (128 atoms): 13 s on one H100."]}